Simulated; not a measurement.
{"formula": "MgScInI6", "space_group": "P312", "property": "relaxed structure and formation energy", "method": {"name": "r²SCAN+rVV10", "program": "our DFT code"}, "notes": ["A learned potential took the relaxation's first steps, and DFT finished it. No distortion of lower symmetry was looked for, except any that an order of spins or orbitals brings, so the crystal may be unstable against one.", "The values with spin–orbit coupling rest on a further run, with no atom moved. All the others leave it out. In our tests on six compounds, our DFT code and VASP differed by 0.01 eV per atom on average in the coupling's effect on the formation energy.", "The hull is built from a list of measured and predicted phases of these elements, in the same method. Most of those were relaxed by a learned potential and then loosely by DFT, which in a few left the potential's cell as it was.", "In our tests the cohesive energies of 22 transition metals missed by 0.4 eV per atom on average, and a compound carries its elements' errors in proportion.", "Through its 6 I, Mg shares edges with 3 Sc, and corners with 6 In. Through its 6 I, Sc shares edges with 3 Mg, and corners with 6 In. Through its 6 I, In shares corners with 6 Mg and 6 Sc.", "Our list of phases has no other structure of this formula, so none was compared.", "The gap of a halide in r²SCAN+rVV10 is typically 25 to 35% too narrow, by our tests."], "structure": {"cell": {"a": 7.458, "c": 7.325}, "sites": [["Mg", "1a", 0, 0, 0], ["Sc", "1c", "1/3", "2/3", 0], ["In", "1f", "2/3", "1/3", 0.5], ["I", "6l", 0.035, 0.3358, 0.2288]], "relaxed_in": "r²SCAN+rVV10", "before_relaxation": {"source": "a calculated one from the Alexandria database", "space_group": "P312", "cell": {"a": 7.547, "c": 7.631}, "sites": [["Mg", "1a", 0, 0, 0], ["Sc", "1c", "1/3", "2/3", 0], ["In", "1f", "2/3", "1/3", 0.5], ["I", "6l", 0.0358, 0.3367, 0.2199]]}}, "values": {"formation_energy_eV_per_atom": -1.115, "energy_above_hull_meV_per_atom": 47, "cohesive_energy_eV_per_atom": 3.05, "band_gap_eV": 1.66, "gap_is_direct": false, "least_direct_gap_eV": 1.74, "density_g_per_cm3": 4.45, "volume_Å3_per_atom": 39.2, "magnetic_order": "none", "formation_energy_with_spin_orbit_eV_per_atom": -1.097, "band_gap_with_spin_orbit_eV": 1.62, "least_direct_gap_with_spin_orbit_eV": 1.71, "dimensions_of_bonding": 3, "is_polar": false, "nearest_neighbours_Å": {"Sc–I": 2.89, "Mg–I": 2.91, "In–I": 3.38}, "neighbours": {"Mg": "6 I at 2.91 Å [MgI₆ octahedron, angles 84 to 96°]", "Sc": "6 I at 2.89 Å [ScI₆ octahedron, angles 85 to 96°]", "In": "6 I at 3.38 Å [InI₆ octahedron]", "I": "1 Sc at 2.89 Å, 1 Mg at 2.91 Å and 1 In at 3.38 Å"}, "lowest_mixture_of_other_formulas": [{"formula": "ScI3", "space_group": "R-3", "share_of_atoms": 0.444, "formation_energy_eV_per_atom": -1.437, "structure_is_by_analogy": true}, {"formula": "MgI2", "space_group": "P-3m1", "share_of_atoms": 0.333, "formation_energy_eV_per_atom": -1.223, "structure_is_from": "the Materials Project"}, {"formula": "InI", "space_group": "Cmcm", "share_of_atoms": 0.222, "formation_energy_eV_per_atom": -0.522, "structure_is_from": "the Materials Project"}], "energy_above_that_mixture_meV_per_atom": 47}, "notes_on_the_results": {"notes": ["The formation energy is relative to hcp Mg, hcp Sc (ferromagnetic in r²SCAN+rVV10, unlike the real metal; the moments lower that metal by about 40 meV per Sc atom), fcc In and solid I₂.", "No moments survive from a start with parallel spins.", "The band gap is indirect, from A to L. The least direct gap lies at A."], "on_the_method": {"known_error": "On compounds with a large volume per atom in our tests, it missed measured formation enthalpies by 0.06 eV per atom and volumes by 1.7% on average. Its competing phases and elements may have used any of our builds. Put on one zero, their energies agreed within 0.13 meV per atom in nine of ten, but about one magnetic run in fifty ended in another state."}}, "run_times": {"relaxation_and_ground_state": ["The learned potential PET-MAD, first guess at the structure, which DFT may not use (9 atoms): 11 s on 4 vCPUs (AMD EPYC).", "Our DFT code, r²SCAN+rVV10 single point, 2 runs (9 atoms, 3×3×3 k-mesh): 13 s and 22 s (spin-polarised) on 4 vCPUs (Intel Xeon).", "Our DFT code, r²SCAN+rVV10 relaxation (9 atoms, 3×3×3 k-mesh, 6 steps): 27 s on 4 vCPUs (Intel Xeon).", "Our DFT code, r²SCAN+rVV10 relaxation (9 atoms, 5×5×5 k-mesh, 2 steps): 10 s on 16 vCPUs (Intel Xeon).", "Our DFT code, r²SCAN+rVV10 single point with band energies, 2 runs (9 atoms, 36 k-points): 23 s (bands at 20 k-points) and 40 s (bands at 39 k-points) on 4 vCPUs (Intel Xeon).", "Our DFT code, r²SCAN+rVV10+SOC single point with band energies (9 atoms, 3×3×3 k-mesh, bands at 9 k-points): 20 s on 16 vCPUs (Intel Xeon).", "Together these used 17 vCPU-minutes."]}}